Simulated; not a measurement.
{"material": "amorphous Si₅₃Al₃₂Sc₁₅ oxynitride with 20% N", "family": "silicate, aluminate and oxynitride glasses", "design": {"Al": 32, "Mg": 0, "Sr": 0, "La": 0, "Y": 0, "Sc": 15, "Ta": 0, "Ti": 0, "nitrogen": 20}, "nominal_atomic_percent": {"Si": 20.35, "Al": 12.29, "Sc": 5.76, "O": 49.28, "N": 12.32}, "method": "A learned potential (a NEP fitted to r²SCAN) cooled 16 melts of about 401 atoms from 3820 K at 7 K/ps in LAMMPS. Anions were kept from pairing in the melts, and any percentage of N in the name is of the anions. The densities and neighbours are the potential's, at 300 K, over the 16 that stayed amorphous. The mean coordination counts the anions around a cation, which lie within 2.4 Å of Al, 2.75 Å of Sc and 2.1 Å of Si, or 0.1 Å more for nitrogen. The neighbours are counted in the same way. The rest are means over small cells, which the potential quenched faster. r²SCAN in the DFT code relaxed the atoms without spin, in a cell whose volume the potential had set, and HSE06 was run on the result. A gap lies between a cell's highest filled and lowest empty levels at Γ, so tail and defect states count. The formation energy is from the elements' crystals and O₂ and N₂ molecules, with no correction. The quench is many orders of magnitude faster than any real melt's, and the glass has no hydrogen or pores, so a deposited film may be denser or lighter. This composition may crystallise, unmix or lose nitrogen when it is really melted.", "check_against_measurements": {"summary": "This method's density was compared with 56 measurements on bulk silicate, aluminate and oxynitride glasses, of which 23 were new after the potential's last refit. It was 4% low on average and 11% low at worst, in the only glass with Ta, and a change between two glasses was off by 3.7% (root mean square). Only one glass had Ti, and every one with nitrogen also had Mg, Sr, Sc, Y or La. The number density is the same quantity over the known mean mass, so it has the same errors. No deposited film was compared, and nor was any gap, formation energy or coordination number.", "properties": {"density": {"bar": "met", "least_change_taken_as_resolved": "8%"}, "number density": {"bar": "met", "least_change_taken_as_resolved": "8%"}}}, "density_g_per_cm3": {"mean": 2.802, "standard_error": 0.009}, "atoms_per_nm3": {"mean": 79.478, "standard_error": 0.259}, "mean_coordination": {"mean": 4.358, "standard_error": 0.01}, "formation_energy_ev_per_atom": {"mean": -2.66, "standard_error": 0.015}, "r2scan_gap_ev": {"mean": 3.376, "standard_error": 0.208}, "hse06_gap_ev": {"mean": 4.556, "standard_error": 0.192}, "each_glass_density_g_per_cm3": [2.853, 2.759, 2.808, 2.783, 2.826, 2.759, 2.74, 2.772, 2.82, 2.786, 2.799, 2.825, 2.882, 2.807, 2.836, 2.774], "neighbours": {"Al": {"O": {"number": 3.503, "distance_angstrom": 1.82}, "N": {"number": 0.783, "distance_angstrom": 1.889}}, "Sc": {"O": {"number": 4.846, "distance_angstrom": 2.184}, "N": {"number": 0.913, "distance_angstrom": 2.267}}, "Si": {"O": {"number": 2.775, "distance_angstrom": 1.643}, "N": {"number": 1.229, "distance_angstrom": 1.722}}}, "small_cells": {"asked": 6, "relaxed": 6, "with_hse06": 6, "whose_relaxation_ended_early": 0, "with_crystalline_order": 0}, "run_times": ["a learned potential's quench at 7 K/ps in LAMMPS, 4 melts to a run, 4 runs (401 atoms): 3,861 to 4,899 s each on 4 vCPUs (AMD EPYC).", "a learned potential's quench of 6 small cells in LAMMPS (81 atoms): 202 s on 4 vCPUs (AMD EPYC).", "r²SCAN relaxation, 6 runs (78 to 81 atoms): 16 to 91 s each on 16 vCPUs (AMD EPYC, Intel Xeon).", "r²SCAN single point, 6 runs (78 to 81 atoms): 5 to 20 s each on 16 vCPUs (AMD EPYC, Intel Xeon).", "HSE06 single point, 6 runs (78 to 81 atoms): 11 to 37 s each on 16 vCPUs (AMD EPYC, Intel Xeon)."]}